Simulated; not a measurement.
{"formula": "CuScSeS", "space_group": "C2/m", "property": "effective masses", "method": {"name": "r²SCAN without spin–orbit coupling or phonons, as the bare bands' conductivity masses, averaged over each edge's carriers at 300 K", "program": "The DFT code and BoltzTraP2 26.3.1", "known_error": "In our tests against HSE06 with spin–orbit coupling, r²SCAN's mean masses were 8% off for the electrons of 12 semiconductors and 13% off for the holes of nine, which were mostly too light."}, "notes": ["A carrier's mass is the harmonic mean over directions.", "The distance to the next band is the least at one k-point, among the states within 0.1 eV of the edge.", "Coordinates of k are in the reciprocal axes of the conventional cell.", "The remaining notes are on the crystal's structure and ground state.", "r²SCAN puts Cu's and Ag's filled d levels too high, so such a compound's gap is typically 0.6 to 1.1 eV too narrow, and can close."], "structure": {"cell": {"a": 13.948, "b": 3.779, "c": 6.601, "beta": 115.74}, "sites": [["Cu", "4i", 0.0648, 0, 0.3909], ["Sc", "4i", 0.2534, 0, 0.2649], ["Se", "4i", 0.1269, 0, 0.8069], ["S", "4i", 0.3655, 0, 0.6914]], "relaxed_in": "r²SCAN", "starting_structure": "a calculated one, made by putting other elements into a structure from the Materials Project or the Crystallography Open Database and relaxing it with the learned potential PET-OMat"}, "values": {"electron_mass_mₑ": 1.1, "electron_masses_by_direction_mₑ": {"at 10° from c": 0.63, "along b": 1.1, "at 10° from the normal to the bc plane": 2.9}, "electron_density_of_states_mass_mₑ": 3.2, "effective_density_of_conduction_states_at_300_K_per_cm3": 1.4e+20, "conduction_bottom_at": "near k = (0.82, 0.44, −0.54)", "distance_to_the_next_conduction_band_eV": 0.21, "hole_mass_mₑ": 0.46, "hole_masses_by_direction_mₑ": {"along b": 0.24, "at 19° from [10−1]": 0.6, "at 24° from [101]": 1.3}, "hole_density_of_states_mass_mₑ": 0.55, "effective_density_of_valence_states_at_300_K_per_cm3": 1e+19, "valence_top_at": "Γ", "distance_to_the_next_valence_band_eV": 0.04}, "ground_state": {"method": "r²SCAN", "program": "dft", "energy_above_hull_meV_per_atom": 1, "magnetic_order": "none"}, "notes_on_the_results": {"notes": ["The conduction band comes within 0.02 eV of its bottom at the zone-boundary point k = (0.5, 0.5, −0.5) too."]}, "run_times": {"this_property": ["r²SCAN single point with band energies, 2 runs (8 atoms, 60 k-points): 8 s (bands at 1 k-point) and 18 s (bands at 112 k-points) on 4 vCPUs (AMD EPYC).", "r²SCAN single point with band energies, 4 runs (8 atoms, 60 k-points): from 8 s (bands at 264 k-points) to 10 s (bands at 320 k-points) on 16 vCPUs (AMD EPYC), summing to 36 s.", "BoltzTraP2, band interpolation and Boltzmann transport (8 atoms, 5 bands, 641 irreducible k-points): 8 s on 4 vCPUs (Intel Xeon).", "Together these used 12 vCPU-minutes."]}}